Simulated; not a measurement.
{"formula": "V3W3Mo", "space_group": "P-1", "property": "plasma frequency and Fermi velocity", "method": {"name": "r²SCAN", "program": "The DFT code and BoltzTraP2 26.3.1", "known_error": "In our tests on 28 metals, its plasma frequencies missed the measured ones by 13% in the median and were mostly too high, most of all in the magnets Fe and FeSn, at 1.7 and 2.6 times the measured."}, "notes": ["BoltzTraP2 interpolated the bands from 11179 irreducible k-points. The sums over the Fermi surface are at 300 K, without spin–orbit coupling. The plasma frequency is Drude's, unscreened. All electrons are taken to have one mean free path λ, which isn't calculated. Correlations that make electrons heavier are left out."], "caution": "Some of these results are doubtful; see the notes after them.", "structure": {"cell": {"a": 5.143, "b": 6.704, "c": 6.711, "alpha": 99.04, "beta": 109.96, "gamma": 102.09}, "sites": [["V", "2i", 0.1387, 0.3896, 0.1756], ["V", "2i", 0.1408, 0.8941, 0.6806], ["V", "2i", 0.2842, 0.0345, 0.1064], ["W", "2i", 0.2853, 0.5366, 0.6076], ["W", "2i", 0.4272, 0.1778, 0.5336], ["W", "2i", 0.429, 0.6832, 0.0342], ["Mo", "2i", 0.0012, 0.7533, 0.2473]], "relaxed_in": "r²SCAN", "starting_structure": "a calculated one from the Alexandria database"}, "values": {"plasma_frequency_eV": 5.09, "rms_fermi_velocity_1e5_m_per_s": 4.86, "resistivity_times_mean_free_path_1e-16_ohm_m2": 10.3, "lowest_plasma_frequency_eV": 4.63, "highest_plasma_frequency_eV": 5.68, "resistivity_times_mean_free_path_along_best_axis_1e-16_ohm_m2": 8.61, "resistivity_times_mean_free_path_along_worst_axis_1e-16_ohm_m2": 12.4}, "ground_state": {"method": "r²SCAN", "program": "dft", "energy_above_hull_meV_per_atom": 14, "magnetic_order": "none"}, "notes_on_the_results": {"notes": ["The plasma frequency is 5.68 eV at 16° from [11−1], 4.92 at 5° from [011] and 4.63 at 25° from [101], with a root mean square of 5.09. On their own k-mesh, these sums have 0.62 states per eV and atom at the Fermi level.", "The resistivity times λ is 8.61 × 10⁻¹⁶ Ω m² at 13° from [11−1], 10.6 at 6° from [011] and 12.4 at 24° from the normal to the bc plane, with a harmonic mean of 10.3.", "These figures aren't quite converged: between the two densest k-meshes that were used, the lowest, the middle and the highest plasma frequency differ by 0.24, 0.16 and 0.19 eV, and their root mean square by 4%."]}, "run_times": {"this_property": ["r²SCAN single point with band energies, 23 runs (14 atoms, 240 k-points): from 27 s (bands at 190 k-points) to 61 s (bands at 1,016 k-points) on 16 vCPUs, summing to 18 min.", "BoltzTraP2, band interpolation and Boltzmann transport, 3 runs (14 atoms, 10 bands): from 8 s (190 irreducible k-points) to 19 s (1,406 irreducible k-points) on 4 vCPUs (AMD EPYC), summing to 38 s.", "BoltzTraP2, band interpolation and Boltzmann transport, 2 runs (14 atoms, 10 bands): 31 s (3,801 irreducible k-points) and 5.0 min (11,179 irreducible k-points) on 32 vCPUs (AMD EPYC).", "Together these used 7.9 vCPU-hours."]}}